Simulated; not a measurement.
{"formula": "Cs4IrO4", "space_group": "C2/m", "property": "phonon spectrum", "method": {"name": "harmonic phonons by finite displacements in r²SCAN", "program": "Our DFT code for the forces and phonopy 4.13 for the interpolation, with our own scripts for the force constants and sums", "known_error": "In our tests of r²SCAN on magnetic insulators, mostly with a U, the highest optical frequency at Γ, without any longitudinal shift, was typically 1% from the measured one and at worst 35% (17 crystals), and the entropy, which lacks the spins' part, up to 22% too low (4)."}, "notes": ["The force constants are from frozen waves at 6 distinct wavevectors, on a superlattice that is at least 12 Å across.", "The LO–TO splitting is from Born charges and ε∞ found by perturbation theory in our DFT code with PBEsol+U, on the crystal as relaxed in PBEsol+U, with a U of 2.5 eV on Ir, so the longitudinal modes and the highest frequency are less sure than the rest.", "The sums over the modes are given whether or not the crystal survives to each temperature, and leave out anharmonicity, thermal expansion and the spins' part.", "An instability between the calculated wavevectors could be missed, as could a weak one to a uniform strain.", "The Debye temperature is that of a Debye spectrum with the same mean frequency, and can lie far from the usual one, which rests on the sound waves.", "The dispersion's lines are in the reciprocal axes of the conventional cell, and run from Γ up to the wave that doubles the primitive cell. A point with * is interpolated, which is least sure for the lowest branches, and can make a real mode imaginary. At ζ = 0 the longitudinal modes have their shift for that direction.", "Wavevectors q are in the reciprocal axes of the conventional cell.", "The values leave out spin–orbit coupling.", "The remaining notes are on the crystal's structure and ground state.", "The magnetic orders were compared without spin–orbit coupling, which is strong on Ir, and can change which is lowest.", "r²SCAN can choose the wrong magnetic order, or give one to a crystal that really has none."], "caution": "The crystal's structure or ground state is in some doubt; see the notes after the results.", "structure": {"cell": {"a": 10.432, "b": 6.727, "c": 6.739, "beta": 109.06}, "sites": [["Cs", "4i", 0.1907, 0, 0.5872], ["Cs", "4i", 0.3843, 0, 0.1559], ["Ir", "2a", 0, 0, 0], ["O", "8j", 0.108, 0.2014, 0.1797]], "relaxed_in": "r²SCAN", "starting_structure": "a calculated one from the Materials Project"}, "values": {"has_imaginary_modes": false, "highest_frequency_cm-1": 695, "optical_frequencies_at_gamma_cm-1": [57, 58, 60, 66, 72, 76, 82, 84, 84, 92, 92, 103, 111, 123, 162, 178, 234, 326, 338, 382, 558, 562, 572, 695], "frequencies_at_zone_boundary_cm-1": {"q = (0, 0, 1/2)": [27, 32, 42, 43, 52, 56, 66, 73, 80, 80, 87, 89, 92, 96, 107, 111, 150, 166, 174, 232, 327, 344, 390, 553, 575, 622, 693], "q = (1, 0, 1/2)": [34, 38, 48, 49, 52, 53, 53, 64, 73, 80, 86, 99, 99, 100, 108, 120, 130, 170, 177, 271, 329, 338, 396, 556, 561, 572, 694], "q = (1, 0, 0)": [34, 42, 44, 47, 51, 57, 63, 73, 74, 75, 81, 93, 101, 105, 108, 115, 156, 176, 178, 251, 329, 342, 397, 552, 574, 606, 692], "q = (1/2, 1/2, 0)": [38, 40, 43, 50, 52, 55, 63, 70, 75, 78, 80, 87, 93, 100, 108, 134, 155, 168, 180, 232, 335, 351, 382, 556, 588, 604, 692], "q = (1/2, 1/2, 1/2)": [38, 43, 47, 51, 54, 61, 62, 66, 73, 75, 81, 89, 93, 101, 104, 118, 168, 168, 181, 233, 337, 348, 379, 565, 585, 593, 691]}, "dispersion_cm-1": {"(ζ, 0, 0)": {"ζ = 0": [0, 0, 0, 57, 58, 61, 66, 72, 76, 82, 83, 92, 92, 93, 111, 123, 127, 162, 178, 245, 326, 348, 382, 558, 572, 610, 695], "ζ = 1/2*": [22, 26, 45, 54, 54, 58, 64, 65, 76, 77, 87, 89, 95, 97, 112, 121, 142, 170, 176, 248, 329, 344, 391, 555, 573, 608, 694], "ζ = 1": [34, 42, 44, 47, 51, 57, 63, 73, 74, 75, 81, 93, 101, 105, 108, 115, 156, 176, 178, 251, 329, 342, 397, 552, 574, 606, 692]}, "(0, ζ, 0)": {"ζ = 0": [0, 0, 0, 57, 58, 60, 67, 72, 76, 82, 83, 84, 92, 103, 111, 121, 123, 163, 178, 234, 338, 344, 382, 562, 572, 628, 695], "ζ = 1/2*": [30, 38, 48, 50, 52, 58, 65, 70, 77, 79, 83, 86, 86, 104, 110, 140, 147, 169, 181, 232, 339, 345, 382, 557, 587, 604, 693], "ζ = 1": [34, 42, 44, 47, 51, 57, 63, 73, 74, 75, 81, 93, 101, 105, 108, 115, 156, 176, 178, 251, 329, 342, 397, 552, 574, 606, 692]}, "(0, 0, ζ)": {"ζ = 0": [0, 0, 0, 57, 58, 60, 66, 72, 80, 82, 83, 84, 92, 92, 111, 123, 132, 162, 178, 237, 326, 356, 382, 558, 572, 610, 695], "ζ = 1/4*": [16, 20, 36, 52, 52, 55, 70, 70, 80, 82, 84, 88, 91, 92, 109, 119, 140, 163, 177, 235, 327, 349, 387, 555, 574, 616, 694], "ζ = 1/2": [27, 32, 42, 43, 52, 56, 66, 73, 80, 80, 87, 89, 92, 96, 107, 111, 150, 166, 174, 232, 327, 344, 390, 553, 575, 622, 693]}}, "density_of_states": {"bin_width_cm-1": 40, "percent_of_modes": [6, 30, 20, 6, 8, 2, 2, 0, 7, 4, 0, 0, 0, 2, 7, 2, 0, 4]}, "mean_frequency_cm-1": 199, "mean_frequency_by_element_cm-1": {"Cs": 68, "Ir": 142, "O": 345}, "debye_temperature_of_the_mean_frequency_K": 383, "widest_gap_cm-1": 154, "branch_groups": [{"branches": 19, "range_cm-1": [0, 181], "kinetic_energy_percent": {"Cs": 63, "O": 24, "Ir": 13}}, {"branches": 1, "range_cm-1": [228, 271], "kinetic_energy_percent": {"O": 84, "Ir": 16}}, {"branches": 2, "range_cm-1": [326, 356], "kinetic_energy_percent": {"O": 92}}, {"branches": 1, "range_cm-1": [379, 397], "kinetic_energy_percent": {"O": 100}}, {"branches": 3, "range_cm-1": [551, 629], "kinetic_energy_percent": {"O": 92}}, {"branches": 1, "range_cm-1": [691, 695], "kinetic_energy_percent": {"O": 100}}], "zero_point_energy_meV_per_atom": 37.1, "vibrational_free_energy_meV_per_atom": {"50 K": 36, "100 K": 29, "200 K": 4, "298 K": -31, "600 K": -179, "1000 K": -433}, "vibrational_entropy_J_per_K_mol_atoms": {"50 K": 7.8, "100 K": 17.2, "200 K": 29.8, "298 K": 38.3, "600 K": 54.6, "1000 K": 67.0}, "isochoric_heat_capacity_J_per_K_mol_atoms": {"50 K": 11.0, "100 K": 16.0, "200 K": 20.2, "298 K": 22.1, "600 K": 24.1, "1000 K": 24.6}, "isochoric_specific_heat_at_298_K_J_per_g_K": 0.253, "mean_on_site_force_constant_N_per_m": {"Cs": 42, "Ir": 480, "O": 150}, "rms_displacement_along_one_axis_at_298_K_Å": {"Cs": 0.14, "Ir": 0.104, "O": 0.145}, "rms_displacement_along_one_axis_at_0_K_Å": {"Cs": 0.046, "Ir": 0.034, "O": 0.07}, "rms_displacement_by_axis_at_298_K_Å": {"Cs": {"a": 0.143, "b": 0.139, "c": 0.141}, "Ir": {"a": 0.107, "b": 0.098, "c": 0.111}, "O": {"a": 0.172, "b": 0.115, "c": 0.165}}}, "ground_state": {"method": "r²SCAN", "program": "our DFT code", "energy_above_hull_meV_per_atom": 0, "magnetic_order": "antiferromagnetic"}, "notes_on_the_results": {"notes": ["The optical frequencies at Γ are without the shift of the longitudinal modes, which takes none above the highest.", "The zone's boundary is listed only where a wave doubles the cell. The softest mode there has 53% of its kinetic energy on Cs, 35% on Ir and 12% on O, and moves the atoms mostly along a.", "The forces are those of its calculated antiferromagnetic order at 0 K.", "The remaining notes are on the crystal's structure and ground state.", "An estimate puts this formula's other structure higher. It rests on a stored DFT result in VASP's r²SCAN, shifted by a fit to the scale of our DFT code's r²SCAN. Only the shift depends on a structure that a learned potential relaxed.", "Without a U, the gap in r²SCAN of a compound with moments on an open d shell can be several times too narrow."]}, "run_times": {"this_property": ["Our DFT code, r²SCAN single point, 76 runs (spin-polarised): from 21 s (18 atoms, 120 k-points) to 84 s (36 atoms, 60 k-points) on 16 vCPUs, summing to 57 min.", "Our DFT code, PBEsol+U single point, 5 runs (18 atoms, spin-polarised): from 6 s (12 k-points, light settings) to 52 s (90 k-points) on 4 vCPUs (Intel Xeon), summing to 2.0 min.", "Our DFT code, PBEsol+U single point (18 atoms, 96 k-points, spin-polarised): 18 s on 16 vCPUs (AMD EPYC).", "Our DFT code, PBEsol+U search for the lowest filling of the orbitals, 2 runs (18 atoms, spin-polarised, light settings): 11 s (9 k-points) and 27 s (12 k-points) on 4 vCPUs.", "Our DFT code, PBEsol+U relaxation (18 atoms, 36 k-points, spin-polarised, 6 steps): 15 s on 16 vCPUs (AMD EPYC).", "Our DFT code, PBEsol+U single point with band energies (18 atoms, 90 k-points, bands at 122 k-points, spin-polarised): 91 s on 4 vCPUs (AMD EPYC 9R45).", "Our DFT code, PBEsol+U single point with band energies, 2 runs (18 atoms, 90 k-points, spin-polarised): 12 s (bands at 10 k-points) and 21 s (bands at 58 k-points) on 16 vCPUs (AMD EPYC).", "Our DFT code, PBEsol+U DFPT permittivity and Born charges with their ground state (18 atoms, 60 k-points, 144-point k-mesh for the field's response in a reduced basis, spin-polarised): 5.9 min on 16 vCPUs (AMD EPYC).", "phonopy, phonon spectrum and thermal properties from given force constants (9 atoms): 2 s on 4 vCPUs (AMD EPYC).", "phonopy, phonon density of states from given force constants (9 atoms): 2 s on 4 vCPUs (AMD EPYC).", "phonopy, phonon dispersion from given force constants (9 atoms): 1 s on 4 vCPUs (AMD EPYC).", "Together these used 17 vCPU-hours."]}}